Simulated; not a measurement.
{"formula": "CaMgP2O7", "space_group": "P-1", "property": "point defect", "of": {"defect": "Nd on Ca's site"}, "method": {"name": "r²SCAN supercell at one k-point, searched from several starting structures in PBEsol, corrected for its size, and set against HSE06's band edges, with the 4f electrons of Nd held in the core, as many as Nd³⁺ has", "program": "VASP 6.6.1, with our DFT code for the band edges and the permittivity, and pydefect 0.10.1 for the correction", "known_error": "This sort of defect wasn't checked systematically, but donors' levels deeper than 0.1 eV were 0.4 eV from measured ones on average, and anion vacancies' 0.6 eV; any level at which the 4f shell of Nd gains or loses an electron is missing, and so is any charge that needs one; formation energies were 0.5 eV off for Schottky and Frenkel pairs, nearly all in halides, and a like calculation of neutral oxygen vacancies was 0.8 eV off."}, "notes": ["Charges from +1 to −3 were calculated, in a supercell of 88 atoms whose images lie 9.5 Å apart. There, at one mean-value k-point, away from Γ, VASP relaxed 20 defect structures with PBEsol, and then, with r²SCAN, the best at each charge that the defect held. A relaxation stops, often at its first step in the second functional, once it is predicted to gain under 4 meV more in the first or 8 meV in the second, and that gain is counted. One that runs out of steps may have up to 50 meV left. The size correction (after Kumagai and Oba) uses a static permittivity of 6.8 to 10.7 by axis.", "This Nd has its usual valence at a charge of +1, so at −1 and −3 the last electrons may be trapped on the host's atoms beside it. Only the nearest neighbours are listed, so longer bonds may be left out.", "The remaining notes are on the crystal's structure and ground state.", "The gap in r²SCAN is typically 20 to 30% too narrow, by our tests."], "caution": "Some of these results are doubtful; see the notes after them.", "values": {"stable_charges": null, "transition_levels": null, "formation_energy_with_fermi_level_at_valence_band_top_eV": null, "formation_energy_with_fermi_level_in_mid_gap_eV": null}, "structure": {"cell": {"a": 6.437, "b": 6.531, "c": 6.622, "alpha": 66.14, "beta": 87.03, "gamma": 82.52}, "sites": [["Ca", "2i", 0.14, 0.2313, 0.3203], ["Mg", "2i", 0.3512, 0.4017, 0.7251], ["P", "2i", 0.142, 0.7307, 0.2493], ["P", "2i", 0.3709, 0.8615, 0.8276], ["O", "2i", 0.029, 0.3949, 0.7828], ["O", "2i", 0.066, 0.8838, 0.3631], ["O", "2i", 0.2195, 0.8947, 0.0169], ["O", "2i", 0.2716, 0.7066, 0.7534], ["O", "2i", 0.3283, 0.5542, 0.3646], ["O", "2i", 0.3743, 0.1023, 0.6575], ["O", "2i", 0.4158, 0.244, 0.063]], "relaxed_in": "r²SCAN", "starting_structure": "a guess, made by putting other elements into another crystal's structure, and relaxing or resizing it with learned potentials"}, "ground_state": {"method": "r²SCAN", "program": "our DFT code", "energy_above_hull_meV_per_atom": 0, "magnetic_order": "none"}, "notes_on_the_results": {"notes": ["The band edges are HSE06's, by our DFT code, 7.2 eV apart. Aligned by the mean electrostatic potential, HSE06's valence-band top lies 0.85 eV below r²SCAN's, and its conduction-band bottom 0.29 eV above r²SCAN's, whose gap is 6.08 eV with the supercell's settings. Unless it is said below, a deep level stays put while those edges move, so its depth changes by that edge's shift.", "The defect's levels aren't settled, since at a charge of −3 the whole cell rearranged. Started from the same rearrangement, the perfect supercell gains nothing that matters in PBEsol, so the rearrangement is the defect's own, and reaches too far for this cell.", "The study goes on without counting those runs of the defect, so none of the numbers below is settled. As the Fermi level rises through the gap, the defect's charge goes from +1 to −1, then −3. (+1/−1) lies 5.46 eV above the valence-band top and 1.75 eV below the conduction-band bottom. It takes more than one electron at once (negative U), and there the charge 0 lies 0.65 eV higher. (−1/−3) lies 6.20 eV above the valence-band top and 1.02 eV below the conduction-band bottom. It takes more than one electron at once (negative U), and there the charge −2 lies 1.15 eV higher. A missing state could only deepen the donor level.", "At a charge of +1, it has 7 O at 2.33 to 2.62 Å, where Ca had 7 O at 2.28 to 2.68 Å. At a charge of −1, it has 7 O at 2.35 to 2.63 Å and 1 P at 2.73 Å, where Ca had 7 O at 2.28 to 2.68 Å, and one Ca atom has moved 1.0 Å towards the defect's site. At a charge of −3, it has 6 O at 2.40 to 2.56 Å and 2 P at 2.66 to 2.82 Å, where Ca had 7 O at 2.28 to 2.68 Å (of which 1 O is now 3.00 Å away), and lies 0.3 Å off the site, and one O atom has moved 1.1 Å off its site.", "Formation energy, not settled: 0.80 eV with the Fermi level in mid-gap (−2.81 eV at the valence-band top and −1.13 eV at the conduction-band bottom), under the conditions of growth that favour the defect most, with chemical potentials, counted from the elements at 0 K, of −5.75 eV for Nd and −4.45 eV for Ca, in equilibrium with elemental P, solid Ca₂P₂O₇, solid Mg₂P₂O₇ from the Materials Project, solid Mg₃(PO₄)₂ from the Materials Project and solid NdPO₄ from the Materials Project. Where the energy is below zero, the defect would form until it had moved the Fermi level.", "At a charge of −1 and −3 at least one starting structure didn't settle, or rearranged the whole cell, and is left out. The 4f electrons of Nd are held in the core, so any band edge, level or trapping that they would bring is left out.", "These further numbers aren't settled. Another state at a charge of −3 isn't counted, since the whole cell rearranged. If it is counted, then by r²SCAN's own states, at +1, 0, −1, −2 and −3, (−1/−3) lies 1.65 eV below the conduction-band bottom."]}, "run_times": {"this_property": ["Our DFT code, r²SCAN single point (22 atoms, 48 k-points): 14 s on 4 vCPUs (AMD EPYC).", "Our DFT code, HSE06 single point with band energies (22 atoms, 3×3×3 k-mesh, bands at 1 k-point): 82 s on 16 vCPUs (AMD EPYC).", "Our DFT code, r²SCAN single point with band energies (22 atoms, 80 k-points, bands at 4 k-points): 12 s on 16 vCPUs (AMD EPYC).", "Our DFT code, r²SCAN DFPT Γ-point phonons, permittivity and Born charges with their ground state (22 atoms, 48 k-points, further k-points of its own for the field's response): 58 s on 16 vCPUs (AMD EPYC).", "pydefect, finite-size charge corrections, 22 runs: 2 to 3 s each on 4 vCPUs (AMD EPYC), summing to 55 s.", "Its runs, timed or not, include those on the perfect crystal, and any on an element, but not those behind its hull of competing phases."]}}